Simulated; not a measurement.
{"title": "Diffusion of Fe through NbB₂, by Nb vacancies", "series": ["Fe in conducting borides, oxides and phosphides, on a metal's site", "Guests in NbB₂, on the Nb site"], "method": "Plane-wave PAW DFT in our DFT code, in a neutral periodic cell of the ideal crystal, of fixed size, at 0 K, with no zero-point energy or spin–orbit coupling. The learned potential PET-OMat-S 1.0 proposed starting structures, and gives none of the values. r²SCAN relaxed them with quicker settings: a 2×2×2 k-mesh, a smearing of 0.2 eV, coarser grids, larger cores for a host's late metals, and plane waves that fade out around 390 eV. r²SCAN's energies are single points at those structures, on a 6×6×5 mesh (interpolated from a coarser one) with that cutoff at 510 eV and a search for lower electronic and magnetic states, and are extrapolated from a smearing of 0.1 eV to none. PBEsol, RPBE and optB86b-vdW gave single points on the coarse mesh, with spin only where r²SCAN has moments and with those structures stretched to each one's own lattice, and take r²SCAN's correction for the mesh.", "search": "The potential found 13 forms and tried 81 paths between them. r²SCAN then made 19 relaxations, screened the saddles that could matter by single points, and made 11 climbing-image elastic bands, from bent starts. No saddle's vibrations were calculated. The search allows one vacancy, within 5.6 Å of the guest, and at most one host atom on a wrong site, so it leaves out clusters of vacancies. This is diffusion through the perfect lattice, while in a real film grain boundaries are often much faster.", "definitions": "The migration barrier is the highest saddle of the lowest path found on which the guest can travel without end, over the defect's lowest form. The pair has to travel as a whole, so the vacancy must also get round the guest, or leave it and come back. A binding energy is positive where the two attract. The activation energies are the highest saddle over the lone guest on its site, with and without the cost of making the vacancy, and hold at low temperature while few guests are paired. But where a vacancy costs less than the binding energy, most guests on these sites are paired in equilibrium, so the one with equilibrium vacancies counts from the pair, and equals the migration barrier. Clusters aren't allowed for. A guest that prefers another sort of site has to pay that difference too. A removed host atom joins its own pure element (body-centred cubic Nb; α-rhombohedral B), so energies for different sites aren't for one equilibrium. A relaxation volume is by how much the defect would swell the crystal at a fixed shape (which the bulk modulus also assumes), and directions are on the conventional cell's three axes.", "known_errors": "Against measurements, the main method's activation energies with equilibrium vacancies, taken at a pure element's chemical potential or midway between the two and not at these records' narrower limits, were 51% off on average (2.25 eV, and at worst 101% too high, for Mo in MoSi₂) for 10 cases in TiC, ZrC, NbC, NiAl, MoSi₂, TiSi₂, CoSi₂ and TiN, and 9 were too high. That misses our mark for the values. The other functionals erred alike. The cell's size and the search's limits explain a part. The rest, which wasn't tested, is probably that real samples are off stoichiometry, and diffuse by clusters of defects or along boundaries. So diffusion in a real film may be many decades faster. The barrier wasn't checked apart from the other terms. In tests, a final mesh 1.6 times as dense moved 9 barriers by 0.01 eV on average (0.4% of their size, and 0.03 eV at most), and 21 vacancies' formation energies by 0.03 eV on average (1.4% of their size, and 0.13 eV at most). Cells of twice the size moved 14 barriers by 0.09 eV on average (3.0% of their size, and 0.39 eV at most), and 12 vacancies' formation energies by 0.07 eV on average (2.3% of their size, and 0.29 eV at most). VASP in our DFT code's place moved 7 barriers by 0.01 eV on average (0.3% of their size, and 0.02 eV at most), and 4 vacancies' formation energies by 0.01 eV on average (0.3% of their size, and 0.02 eV at most). The search can miss a lower path or form. Of 53 routes that a test searched again, twice as hard and with other potentials, 4 ended with a saddle or a resting form over 0.1 eV lower, and 2 with one that much higher, by up to 23% of the barrier. Binding energies are less sure in proportion. The denser mesh moved 7 of them by 0.03 eV on average (9% of their size, and 0.06 eV at most), and the larger cells moved 10 by 0.04 eV (10%, and 0.14 eV at most).", "doubts": ["Some of these results are doubtful; see the notes after them."], "host": {"name": "NbB₂", "structure": "AlB₂ type", "space_group": "P6/mmm (191)", "r²SCAN lattice constants, Å": [3.102, 3.102, 3.324], "r²SCAN bulk modulus, GPa": 297, "supercell": "192 sites, at least 12.41 Å from their images", "formation energy, eV per atom": {"r²SCAN": -0.75, "PBEsol": -0.79, "RPBE": -0.71, "optB86b-vdW": -0.74}, "r²SCAN mean Bader charges, e": {"Nb": 1.42, "B": -0.71}}, "values": {"migration barrier, eV": {"r²SCAN": 4.89, "PBEsol": 4.82, "RPBE": 4.55, "optB86b-vdW": 4.54}, "vacancy's formation energy, eV": {"against pure Nb": {"r²SCAN": 1.35, "PBEsol": 1.87, "RPBE": 1.36, "optB86b-vdW": 1.57}}, "binding energy of the lowest pair, eV": {"r²SCAN": 0.01, "PBEsol": -0.01, "RPBE": -0.01, "optB86b-vdW": -0.02}, "activation energy at a fixed concentration of vacancies, eV": {"r²SCAN": 4.88, "PBEsol": 4.83, "RPBE": 4.56, "optB86b-vdW": 4.56}, "r²SCAN binding energy of a pair 5.37 Å apart, eV": 0.01, "the path's highest hop that moves the guest": {"in which": "the guest moves 2.75 Å", "its top over the lowest pair, eV": {"r²SCAN": 1.28, "PBEsol": 1.56, "RPBE": 1.36, "optB86b-vdW": 1.42}}, "directions": "That barrier is for travel within the (0 0 1) plane or any equivalent. A vacancy that goes further than 5.6 Å from the guest wasn't tried, and might open more directions at that barrier.", "migration barrier in all three dimensions (an upper bound), eV": {"r²SCAN": 6.83, "PBEsol": 6.52, "RPBE": 6.29, "optB86b-vdW": 6.33}, "agreement": "r²SCAN, PBEsol, RPBE and optB86b-vdW put the migration barrier from 4.54 to 4.89 eV, a spread of 7% of r²SCAN's value."}, "rates": {"about": "Each is log₁₀ of a rate in s⁻¹, as ν exp(−E/kT) with that functional's energy. ν is 5.1 THz, the frequency in a sine-shaped well of the limiting hop's r²SCAN height, length and mass. That leaves out the entropy and the number of equivalent hops, which can add two or more decades, and an error of 0.1 eV is 0.75 decades at 400 °C.", "one pair's passages over the highest saddle": {"100 °C": {"r²SCAN": -53.3, "PBEsol": -52.3, "RPBE": -48.8, "optB86b-vdW": -48.6}, "400 °C": {"r²SCAN": -23.9, "PBEsol": -23.3, "RPBE": -21.4, "optB86b-vdW": -21.3}, "800 °C": {"r²SCAN": -10.2, "PBEsol": -9.9, "RPBE": -8.7, "optB86b-vdW": -8.6}}}, "the lowest form, in r²SCAN": {"form": "The guest is on a site of Nb, 0.02 Å from its centre. Empty site: Nb (5.4 Å from the guest).", "guest's nearest atoms' distances, Å": {"B": [2.41, 2.41, 2.41, 2.41, 2.41, 2.41, 2.42, 2.42, 2.42, 2.42, 2.43, 2.43], "Nb": [3.09, 3.09, 3.1, 3.1, 3.12, 3.12]}, "guest's Bader charge, e": 0.92, "guest's Bader volume, Å³": 9.2, "guest's moment, μB": 3.0, "relaxation volume, Å³": -7.1, "atoms around the guest (x y z from it, Å)": "B 1.53 -0.87 -1.65; B -1.53 -0.87 -1.65; B 0.00 -1.77 -1.64; B 1.53 -0.87 1.65; B -1.53 -0.87 1.65; B 0.00 -1.77 1.64; B 1.53 0.91 -1.64; B -1.53 0.91 -1.64; B 1.53 0.91 1.64; B -1.53 0.91 1.64; B 0.00 1.79 -1.64; B 0.00 1.79 1.64; Nb 1.54 -2.67 0.00; Nb -1.54 -2.67 0.00; Nb 3.10 0.02 0.00; Nb -3.10 0.02 0.00; Nb 1.55 2.70 0.00; Nb -1.55 2.70 0.00; Nb 0.00 0.01 -3.34; Nb 0.00 0.01 3.34"}, "the highest saddle, in r²SCAN": {"on a hop in which": "an atom of Nb moves 3.07 Å", "that atom's nearest atoms' distances, Å": {"B": [2.08, 2.08, 2.34, 2.34, 2.43, 2.43, 2.47, 2.47], "Fe": [2.54]}, "guest's nearest atoms' distances, Å": {"B": [2.11, 2.11, 2.27, 2.27, 2.27, 2.27, 2.65, 2.65, 2.66, 2.66], "Nb": [2.54, 2.72, 2.72]}, "guest's Bader charge, e": 0.48, "guest's Bader volume, Å³": 9.5, "guest's moment, μB": 2.11, "relaxation volume, Å³": -0.5, "guest's moment in the other methods, μB": {"PBEsol": 0.0, "RPBE": 1.14, "optB86b-vdW": 0.4}, "atoms around the guest (x y z from it, Å)": "B -1.10 0.64 1.69; B -1.10 0.64 -1.69; B -1.05 -1.13 1.66; B -1.05 -1.13 -1.66; B 0.46 1.48 -1.66; B 0.46 1.48 1.66; Nb 2.17 -1.31 0.00; B 2.02 0.54 -1.64; B 2.02 0.54 1.64; B 0.54 -2.01 -1.66; B 0.54 -2.01 1.66; Nb -1.13 2.47 0.00; Nb -2.70 -0.25 0.00; Nb -0.99 -2.88 0.00; Nb 2.01 2.32 0.00; B 2.03 -1.16 2.07; B 2.03 -1.16 -2.07; Nb 0.44 -0.25 -3.43; Nb 0.44 -0.25 3.43; B -2.65 1.54 -1.67; B -2.65 1.54 1.67"}, "path": {"about": "Energies here are r²SCAN's with the quicker settings, over form A, which is the lowest with the final ones. These hops can be repeated without end, and each round advances the guest by 1.55 Å along [1 1 0] on average.", "forms": {"A": {"energy, eV": 0.0, "form": "The guest is on a site of Nb, 0.02 Å from its centre. Empty site: Nb (5.4 Å from the guest)."}, "B": {"energy, eV": 0.2, "form": "The guest is on a site of Nb, 0.18 Å from its centre. Empty site: Nb (2.9 Å from the guest)."}}, "hops": [{"from": "B", "to": "B", "in which": "an atom of Nb moves 3.07 Å", "top, eV": 4.88}, {"from": "B", "to": "B", "in which": "the guest moves 2.75 Å", "top, eV": 1.26}]}, "notes_on_the_results": {"doubts": ["In r²SCAN this ideal crystal would gain by forming vacancies at any chemical potentials, so a real one probably differs from it, and nothing is given for an equilibrium.", "A host atom's hop limits the path, and atoms can take wrong sites well under its top. Cycles with two host atoms on wrong sites weren't tried, so the barrier is an upper bound."]}, "run_times": ["r²SCAN relaxation of the perfect supercell, in our DFT code (192 atoms): 84 s on 16 vCPUs (AMD EPYC).", "r²SCAN single points at the full cutoff, on the fine mesh with a search for lower electronic states, and on the coarse mesh, in our DFT code, 2 runs (191 to 192 atoms): 463 to 1,303 s each on 32 vCPUs (AMD EPYC, Intel Xeon).", "single points in PBEsol, RPBE, optB86b-vdW, in our DFT code, 2 runs (191 to 192 atoms): 314 to 372 s each on 8 vCPUs (AMD EPYC, Intel Xeon).", "relaxations of a reference crystal or molecule in each functional, in our DFT code, 8 runs (1 to 36 atoms): 7 to 52 s each on 8 vCPUs (AMD EPYC).", "a search for forms and paths with the learned potential PET-OMat-S 1.0, which only proposes structures (191 atoms): 1,912 s on 8 vCPUs (Intel Xeon).", "a stretch of the search for the lowest path, which is many r²SCAN relaxations and elastic bands, in our DFT code (191 atoms): 1,442 s on one H100.", "r²SCAN single points at the full cutoff, on the fine mesh with a search for lower electronic states, and on the coarse mesh, in our DFT code, 6 runs (191 to 192 atoms): 35 to 42 s each on one H100.", "single points in PBEsol, RPBE, optB86b-vdW, in our DFT code, 2 runs (191 to 192 atoms): 30 to 130 s each on one H100.", "a search for single sites' forms with the learned potential PET-OMat-S 1.0, which only proposes structures, 2 runs (191 to 192 atoms): 158 to 722 s each on 4 vCPUs (AMD EPYC).", "r²SCAN relaxations of one site, in our DFT code, 2 runs (191 to 192 atoms): 99 to 664 s each on 8 vCPUs (AMD EPYC, AMD EPYC 9755)."]}